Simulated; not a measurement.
{"material": "IrGe on ZnS(110)", "family": "semiconductors under one contact", "design": {"semiconductor": "ZnS", "face": "(110)", "contact": "IrGe"}, "name": "IrGe on ZnS(110)", "semiconductor": "ZnS", "semiconductor_face": "(110)", "contact": "IrGe", "contact_structure": "MnP type", "contact_space_group": "Pnma", "spin": "none, so any magnetic order is left out", "terminating_element": null, "segregated_element": null, "method": "Periodic cells of alternating semiconductor and contact, each with two interfaces and its own orientation of the contact, which takes the strain. The learned potential PET-MAD chose each cell's endings and arrangement. Our DFT code then relaxed all but the semiconductor's middle in r²SCAN (PAW, 480 eV). A barrier joins r²SCAN's Fermi level to the bulk's HSE06 band edges through the electrostatic potential in that middle, with spin–orbit coupling in the valence edge. It and the interface energy are means of the cell's two interfaces. The interface energy is against the bulk semiconductor and the strained contact, whose strain energy is the learned potential's, at the chemical potentials given, which are in the middle of any range that is left free, and against the pure element for any added atoms. That with no reservoir has each cell at the potentials that favour it least, of those that the two crystals allow. A relaxation has settled once its forces are under 0.12 eV/Å and the next step promises under 0.03 eV, or once they are under 0.35 eV/Å and two steps have gained under 0.03 eV.", "check_against_measurements": {"summary": "The calculated electron barriers were compared with 84 published values, for cleanly laid metals and a few silicides on 16 semiconductors, and their difference between two semiconductors under one contact was 0.42 eV off (root mean square), or 0.38 eV without two partly finished cases. Diamond, SiC, GaN and ZnO were then set aside, as their barriers had been 0.6 to 1.2 eV off in separate checks of changing the contact, and on the other eleven it was 0.30 eV off, against 0.58 eV for predicting none, with barriers that were 0.16 eV too low on average, and nearly 0.4 eV on ZnS, ZnTe and CdTe. The difference between two contacts on one III–V crystal was worse than predicting none, and so was that between two nitrides or other such compounds on Si or Ge. On Ge, counting a later comparison, six of the seven contacts that were calculated under 0.35 eV measure 0.49 to 0.60. The ordered alloys, InAs, GaSb, AlSb, AlP, BP, BAs, BeTe, CdSe, the polar faces of CdS, compound contacts on any of these but Si and Ge, hole barriers, interface energies and the effect of changing the face are unchecked.", "properties": {"electron barrier": {"bar": "missed, with an error in a change of 0.42 eV, against a bar of 0.40 and 1.50 for predicting no change, once two partly finished cases are counted", "least_change_taken_as_resolved": "0.45 eV"}}, "failed": {"a barrier's change between two contacts on one III–V crystal": "an error in a change of 0.22 eV, against a bar of 0.40 and 0.17 for predicting no change", "a barrier's change between two nitrides or other such compounds on Si or Ge": "an error in a change of 0.36 eV, against a bar of 0.40 and 0.26 for predicting no change"}}, "notes": ["every interface is clean and at 0 K; the search lets the outer 3 to 4 Å of each crystal mix, which for a reactive metal can take up most or all of the contact, as that may be only 11 Å thick", "the search is short and can miss the lowest arrangement, and the barriers have no image lowering or band bending", "the k-mesh is shifted to leave out the zone's centre, so states at a band's very edge aren't sampled; a negative barrier means that the Fermi level lies in the band, and its size is rough", "VASP supplied the band edges' small steps from the k-mesh to the true extrema, and the spin–orbit shift"], "electron_barrier_eV": 1.73, "hole_barrier_eV": 1.62, "hse06_band_gap_eV": 3.36, "interface_energy_J_per_m2": 1.19, "interface_energy_with_no_reservoir_J_per_m2": 1.37, "values_are": "means over the cells", "cells_without_a_result": 0, "barrier_standard_error_eV": 0.08, "barrier_standard_error_is": "from these cells' scatter", "chemical_potentials_against_the_elements_eV": {"Zn": -0.98, "S": -0.98, "Ir": -0.33, "Ge": -0.33}, "cells": [{"contact_face": "(011)", "contact_strains_percent": [5.4, -3.2], "area_angstrom2": 41.1, "formula": "Ge16Ir14S26Zn26", "electron_barrier_eV": 1.81, "hole_barrier_eV": 1.55, "interface_energy_J_per_m2": 1.04, "k_mesh": [6, 4, 1], "largest_force_eV_per_angstrom": 0.058, "relaxation_settled": true, "thickest_mixed_layer_angstrom": 0.0, "contact_atoms": 30, "contact_atoms_over_3.6_angstrom_from_the_semiconductors": 16, "structure_from_the_learned_potential": {"lattice_angstrom": [[0.0, 5.388, 0.0], [-7.62, 0.0, 0.0], [1.929, -2.708, 37.069]], "species": ["Ge", "Ge", "Ge", "Ge", "Ir", "Ir", "Ir", "Ge", "Ge", "Zn", "Zn", "S", "S", "S", "S", "Zn", "Zn", "Zn", "Zn", "S", "S", "S", "S", "Zn", "Zn", "S", "S", "Zn", "Zn", "S", "S", "Zn", "Zn", "S", "S", "Zn", "Zn", "S", "S", "Zn", "Zn", "S", "S", "Zn", "Zn", "S", "S", "Zn", "Zn", "S", "S", "Zn", "Zn", "Zn", "Zn", "S", "S", "S", "S", "Zn", "Zn", "Ge", "Ge", "Ir", "Ir", "Ir", "Ge", "Ge", "Ge", "Ge", "Ir", "Ir", "Ir", "Ir", "Ge", "Ge", "Ge", "Ge", "Ir", "Ir", "Ir", "Ir"], "cartesian_positions_angstrom": [[-1.892, 5.522, -16.092], [-5.648, 5.032, -16.016], [-7.489, 2.684, -14.805], [-3.855, 2.4, -14.849], [-1.973, 3.908, -14.219], [-5.781, 1.105, -13.996], [-1.782, 1.251, -13.836], [-3.784, 5.319, -13.198], [-0.006, 5.126, -13.123], [-5.691, 2.371, -11.772], [-1.93, 2.712, -11.704], [-3.899, 3.991, -11.283], [-7.532, 3.91, -11.199], [-1.91, 1.364, -9.639], [-5.704, 1.373, -9.566], [-3.818, 5.428, -9.44], [-7.605, 5.452, -9.435], [-1.904, 2.672, -7.689], [-5.716, 2.714, -7.654], [-3.798, 4.037, -7.593], [-0.012, 4.043, -7.592], [-5.715, 1.358, -5.728], [-1.904, 1.36, -5.734], [-3.806, 0.011, -5.706], [-0.002, 0.01, -5.704], [-3.81, 4.041, -3.81], [0.0, 4.041, -3.81], [-1.905, 2.694, -3.81], [-5.715, 2.694, -3.81], [-1.905, 1.347, -1.905], [-5.715, 1.347, -1.905], [0.0, 0.0, -1.905], [-3.81, 0.0, -1.905], [0.0, 4.041, 0.0], [-3.81, 4.041, 0.0], [-5.715, 2.694, 0.0], [-1.905, 2.694, 0.0], [-5.715, 1.347, 1.905], [-1.905, 1.347, 1.905], [-3.81, 0.0, 1.905], [0.0, 0.0, 1.905], [-3.81, 4.041, 3.81], [0.0, 4.041, 3.81], [-1.905, 2.694, 3.81], [-5.715, 2.694, 3.81], [-1.906, 1.359, 5.733], [-5.715, 1.357, 5.727], [-0.003, 0.01, 5.708], [-3.807, 0.009, 5.706], [-3.8, 4.039, 7.593], [-0.014, 4.034, 7.593], [-5.716, 2.711, 7.654], [-1.908, 2.668, 7.69], [-3.825, 5.446, 9.438], [-7.609, 5.422, 9.442], [-5.726, 1.369, 9.567], [-1.899, 1.359, 9.641], [-3.902, 3.899, 11.194], [-7.529, 3.984, 11.284], [-1.879, 2.703, 11.7], [-5.741, 2.359, 11.774], [-3.803, 5.109, 13.118], [-7.642, 5.311, 13.2], [-2.039, 1.239, 13.836], [-5.644, 1.093, 13.998], [-1.829, 3.898, 14.21], [-7.575, 2.383, 14.846], [-3.943, 2.685, 14.798], [-5.78, 5.018, 16.015], [-1.915, 5.504, 16.091], [-4.047, 1.188, 16.847], [-0.185, 3.887, 16.879], [-7.488, 1.208, 17.15], [-3.722, 3.876, 16.996], [-1.993, 2.308, 17.948], [-5.749, 2.787, 17.994], [-3.747, 5.489, 19.067], [0.115, 5.004, 19.117], [-5.778, 1.181, 20.072], [-2.012, 3.903, 19.913], [-1.694, 1.194, 20.186], [-5.45, 3.88, 20.201]]}, "structure_relaxed_in_r2scan": {"lattice_angstrom": [[0.0, 5.388, 0.0], [-7.62, 0.0, 0.0], [1.845, -2.697, 36.983]], "species": ["Ge", "Ge", "Ge", "Ge", "Ir", "Ir", "Ir", "Ge", "Ge", "Zn", "Zn", "S", "S", "S", "S", "Zn", "Zn", "Zn", "Zn", "S", "S", "S", "S", "Zn", "Zn", "S", "S", "Zn", "Zn", "S", "S", "Zn", "Zn", "S", "S", "Zn", "Zn", "S", "S", "Zn", "Zn", "S", "S", "Zn", "Zn", "S", "S", "Zn", "Zn", "S", "S", "Zn", "Zn", "Zn", "Zn", "S", "S", "S", "S", "Zn", "Zn", "Ge", "Ge", "Ir", "Ir", "Ir", "Ge", "Ge", "Ge", "Ge", "Ir", "Ir", "Ir", "Ir", "Ge", "Ge", "Ge", "Ge", "Ir", "Ir", "Ir", "Ir"], "cartesian_positions_angstrom": [[-1.857, 5.495, -16.063], [-5.624, 5.016, -15.975], [-7.47, 2.761, -14.747], [-3.848, 2.363, -14.795], [-2.028, 3.9, -14.148], [-5.83, 1.119, -13.989], [-1.704, 1.241, -13.832], [-3.795, 5.358, -13.225], [0.027, 5.059, -13.139], [-5.717, 2.377, -11.759], [-1.952, 2.668, -11.661], [-3.91, 3.997, -11.312], [-7.552, 3.9, -11.185], [-1.919, 1.358, -9.618], [-5.704, 1.368, -9.568], [-3.825, 5.413, -9.45], [-7.607, 5.451, -9.438], [-1.905, 2.682, -7.677], [-5.718, 2.712, -7.654], [-3.803, 4.036, -7.594], [-0.01, 4.044, -7.591], [-5.716, 1.358, -5.732], [-1.906, 1.358, -5.735], [-3.809, 0.012, -5.703], [-0.002, 0.013, -5.699], [-3.81, 4.041, -3.81], [0.0, 4.041, -3.81], [-1.905, 2.694, -3.81], [-5.715, 2.694, -3.81], [-1.905, 1.347, -1.905], [-5.715, 1.347, -1.905], [0.0, 0.0, -1.905], [-3.81, 0.0, -1.905], [0.0, 4.041, 0.0], [-3.81, 4.041, 0.0], [-5.715, 2.694, 0.0], [-1.905, 2.694, 0.0], [-5.715, 1.347, 1.905], [-1.905, 1.347, 1.905], [-3.81, 0.0, 1.905], [0.0, 0.0, 1.905], [-3.81, 4.041, 3.81], [0.0, 4.041, 3.81], [-1.905, 2.694, 3.81], [-5.715, 2.694, 3.81], [-1.901, 1.358, 5.738], [-5.711, 1.357, 5.735], [0.002, 0.011, 5.706], [-3.805, 0.011, 5.702], [-3.794, 4.043, 7.597], [-0.0, 4.035, 7.6], [-5.706, 2.708, 7.661], [-1.898, 2.679, 7.683], [-3.813, 5.447, 9.448], [-7.595, 5.41, 9.459], [-5.715, 1.366, 9.577], [-1.88, 1.356, 9.627], [-3.861, 3.898, 11.198], [-7.503, 3.996, 11.324], [-1.84, 2.663, 11.674], [-5.695, 2.374, 11.772], [-3.812, 5.055, 13.153], [-7.612, 5.358, 13.238], [-2.084, 1.238, 13.848], [-5.575, 1.116, 14.004], [-1.756, 3.897, 14.162], [-7.556, 2.36, 14.81], [-3.935, 2.76, 14.764], [-5.773, 5.011, 15.991], [-1.92, 5.489, 16.078], [-4.058, 1.194, 16.785], [-0.171, 3.898, 16.821], [-7.493, 1.233, 17.097], [-3.703, 3.872, 16.976], [-1.996, 2.285, 17.946], [-5.739, 2.783, 17.995], [-3.812, 5.479, 19.004], [0.065, 4.981, 19.054], [-5.85, 1.179, 20.026], [-2.058, 3.927, 19.899], [-1.761, 1.204, 20.179], [-5.493, 3.889, 20.212]]}}, {"contact_face": "(001)", "contact_strains_percent": [6.6, -3.2], "area_angstrom2": 41.1, "formula": "Ge16Ir15S28Zn28", "electron_barrier_eV": 1.89, "hole_barrier_eV": 1.47, "interface_energy_J_per_m2": 0.99, "k_mesh": [4, 4, 1], "largest_force_eV_per_angstrom": 0.028, "relaxation_settled": true, "thickest_mixed_layer_angstrom": 0.0, "contact_atoms": 31, "contact_atoms_over_3.6_angstrom_from_the_semiconductors": 18, "structure_from_the_learned_potential": {"lattice_angstrom": [[3.81, 5.388, 0.0], [-3.81, 5.388, 0.0], [-0.005, 5.262, 39.15]], "species": ["Ge", "Ge", "Ge", "Ge", "Ir", "Ir", "Ir", "Ge", "Ge", "Zn", "Zn", "S", "S", "S", "S", "Zn", "Zn", "Zn", "S", "S", "Zn", "Zn", "Zn", "S", "S", "S", "S", "Zn", "Zn", "S", "S", "Zn", "Zn", "S", "S", "Zn", "Zn", "S", "S", "Zn", "Zn", "S", "S", "Zn", "Zn", "S", "S", "Zn", "Zn", "S", "S", "Zn", "Zn", "S", "S", "Zn", "Zn", "Zn", "Zn", "S", "S", "S", "S", "Zn", "Zn", "Ge", "Ge", "Ir", "Ir", "Ir", "Ir", "Ge", "Ge", "Ge", "Ge", "Ir", "Ir", "Ir", "Ir", "Ge", "Ge", "Ge", "Ge", "Ir", "Ir", "Ir", "Ir"], "cartesian_positions_angstrom": [[0.001, 7.708, -18.015], [0.001, 2.439, -17.904], [-2.009, 5.434, -16.709], [2.013, 5.431, -16.711], [0.002, 3.812, -15.899], [0.003, 9.348, -15.92], [0.007, 6.583, -15.865], [-1.919, 8.022, -15.048], [1.93, 8.016, -15.046], [-0.0, 10.537, -13.692], [-0.005, 5.168, -13.609], [-1.96, 6.66, -13.178], [1.956, 6.656, -13.174], [0.002, 9.423, -11.514], [0.001, 4.067, -11.49], [-1.913, 8.114, -11.347], [1.917, 8.114, -11.345], [-0.0, 10.754, -9.583], [-1.913, 6.728, -9.495], [1.913, 6.727, -9.494], [-0.001, 5.394, -9.561], [-1.906, 8.085, -7.602], [1.908, 8.085, -7.602], [0.0, 4.051, -7.637], [0.0, 9.432, -7.642], [-1.906, 6.73, -5.708], [1.906, 6.73, -5.707], [-3.81, 5.38, -5.722], [-0.0, 5.384, -5.718], [0.0, 9.429, -3.81], [0.0, 4.041, -3.81], [1.905, 2.694, -3.81], [1.905, 8.082, -3.81], [-1.905, 6.735, -1.905], [1.905, 6.735, -1.905], [0.0, 0.0, -1.905], [0.0, 5.388, -1.905], [0.0, 9.429, 0.0], [0.0, 4.041, 0.0], [-1.905, 8.082, 0.0], [-1.905, 2.694, 0.0], [-1.905, 6.735, 1.905], [1.905, 6.735, 1.905], [-3.81, 5.388, 1.905], [0.0, 5.388, 1.905], [0.0, 9.429, 3.81], [0.0, 4.041, 3.81], [1.905, 2.694, 3.81], [-1.905, 2.694, 3.81], [-1.905, 6.749, 5.736], [1.906, 6.749, 5.736], [-3.809, 5.4, 5.706], [0.001, 5.401, 5.703], [0.0, 9.422, 7.582], [0.0, 4.033, 7.576], [-1.905, 8.076, 7.686], [1.905, 8.076, 7.686], [0.002, 10.833, 9.418], [0.002, 5.446, 9.407], [-1.902, 6.746, 9.62], [1.906, 6.747, 9.62], [0.004, 9.3, 11.177], [0.004, 3.906, 11.159], [-1.9, 7.955, 11.751], [1.907, 7.955, 11.751], [0.003, 10.345, 13.213], [0.003, 4.986, 13.169], [1.9, 6.44, 13.888], [-1.897, 6.44, 13.887], [-1.881, 3.73, 14.284], [1.881, 3.73, 14.284], [0.003, 2.206, 15.019], [0.002, 7.657, 14.998], [1.913, 5.291, 16.196], [-1.911, 5.29, 16.196], [-0.002, 3.757, 16.996], [-0.003, 9.153, 17.029], [0.003, 1.073, 17.349], [0.002, 6.472, 17.27], [1.902, 8.025, 18.183], [-1.901, 8.025, 18.186], [-0.003, 4.882, 19.223], [-0.006, 10.284, 19.318], [-1.822, 6.442, 20.132], [1.815, 6.443, 20.131], [-1.875, 3.764, 20.49], [1.859, 3.765, 20.494]]}, "structure_relaxed_in_r2scan": {"lattice_angstrom": [[3.81, 5.388, 0.0], [-3.81, 5.388, 0.0], [-0.001, 5.283, 39.056]], "species": ["Ge", "Ge", "Ge", "Ge", "Ir", "Ir", "Ir", "Ge", "Ge", "Zn", "Zn", "S", "S", "S", "S", "Zn", "Zn", "Zn", "S", "S", "Zn", "Zn", "Zn", "S", "S", "S", "S", "Zn", "Zn", "S", "S", "Zn", "Zn", "S", "S", "Zn", "Zn", "S", "S", "Zn", "Zn", "S", "S", "Zn", "Zn", "S", "S", "Zn", "Zn", "S", "S", "Zn", "Zn", "S", "S", "Zn", "Zn", "Zn", "Zn", "S", "S", "S", "S", "Zn", "Zn", "Ge", "Ge", "Ir", "Ir", "Ir", "Ir", "Ge", "Ge", "Ge", "Ge", "Ir", "Ir", "Ir", "Ir", "Ge", "Ge", "Ge", "Ge", "Ir", "Ir", "Ir", "Ir"], "cartesian_positions_angstrom": [[0.0, 7.601, -18.015], [0.001, 2.411, -17.891], [-2.033, 5.482, -16.69], [2.035, 5.482, -16.69], [0.001, 3.821, -15.865], [0.001, 9.321, -15.965], [0.001, 6.555, -15.834], [-1.933, 7.977, -15.063], [1.935, 7.977, -15.063], [0.001, 10.508, -13.711], [0.001, 5.148, -13.568], [-1.966, 6.65, -13.168], [1.968, 6.649, -13.168], [0.001, 9.427, -11.508], [0.001, 4.062, -11.465], [-1.907, 8.109, -11.347], [1.909, 8.109, -11.347], [0.001, 10.756, -9.585], [-1.912, 6.729, -9.493], [1.913, 6.729, -9.493], [0.001, 5.401, -9.548], [-1.906, 8.085, -7.599], [1.907, 8.085, -7.599], [0.0, 4.048, -7.633], [0.0, 9.43, -7.643], [-1.906, 6.732, -5.707], [1.906, 6.732, -5.707], [-3.81, 5.379, -5.727], [0.0, 5.384, -5.72], [0.0, 9.429, -3.81], [0.0, 4.041, -3.81], [1.905, 2.694, -3.81], [1.905, 8.082, -3.81], [-1.905, 6.735, -1.905], [1.905, 6.735, -1.905], [0.0, 0.0, -1.905], [0.0, 5.388, -1.905], [0.0, 9.429, 0.0], [0.0, 4.041, 0.0], [-1.905, 8.082, 0.0], [-1.905, 2.694, 0.0], [-1.905, 6.735, 1.905], [1.905, 6.735, 1.905], [-3.81, 5.388, 1.905], [0.0, 5.388, 1.905], [0.0, 9.429, 3.81], [0.0, 4.041, 3.81], [1.905, 2.694, 3.81], [-1.905, 2.694, 3.81], [-1.905, 6.753, 5.739], [1.905, 6.753, 5.739], [-3.81, 5.405, 5.693], [0.0, 5.404, 5.695], [0.0, 9.436, 7.58], [0.0, 4.049, 7.586], [-1.906, 8.09, 7.678], [1.906, 8.09, 7.678], [0.0, 10.849, 9.408], [-0.0, 5.46, 9.418], [-1.906, 6.762, 9.61], [1.906, 6.761, 9.61], [0.0, 9.3, 11.146], [0.0, 3.925, 11.165], [-1.911, 7.965, 11.747], [1.911, 7.965, 11.747], [0.0, 10.289, 13.203], [0.0, 4.888, 13.246], [1.923, 6.402, 13.854], [-1.922, 6.402, 13.854], [-1.927, 3.692, 14.278], [1.928, 3.692, 14.279], [0.0, 2.172, 14.972], [0.0, 7.537, 14.955], [1.924, 5.293, 16.186], [-1.922, 5.292, 16.186], [0.0, 3.716, 16.888], [0.0, 9.1, 16.893], [0.001, 1.029, 17.331], [0.001, 6.424, 17.249], [1.898, 8.061, 18.128], [-1.897, 8.062, 18.128], [0.0, 4.841, 19.178], [0.0, 10.22, 19.27], [-1.808, 6.45, 20.024], [1.807, 6.45, 20.024], [-1.852, 3.773, 20.46], [1.853, 3.773, 20.46]]}}, {"contact_face": "(001)", "contact_strains_percent": [4.9, -1.7], "area_angstrom2": 102.6, "formula": "Ge58Ir50S76Zn74", "electron_barrier_eV": 1.52, "hole_barrier_eV": 1.84, "interface_energy_J_per_m2": 1.37, "rough_electron_barriers_at_the_semiconductors_upper_and_lower_faces_from_the_field_in_its_middle_eV": [1.61, 1.43], "k_mesh": [4, 2, 1], "largest_force_eV_per_angstrom": 0.099, "relaxation_settled": true, "thickest_mixed_layer_angstrom": 0.0, "contact_atoms": 108, "contact_atoms_over_3.6_angstrom_from_the_semiconductors": 83, "structure_from_the_learned_potential": {"lattice_angstrom": [[3.81, 5.388, 0.0], [-11.43, 10.776, 0.0], [1.723, -5.355, 46.261]], "species": ["Ge", "Ge", "Ge", "Ge", "Ge", "Ir", "Ir", "Ir", "Ir", "Ir", "Ir", "Ir", "Ir", "Ir", "Ir", "Ge", "Ge", "Ge", "Ge", "Ge", "Ge", "Ge", "S", "Ge", "Zn", "S", "S", "S", "Zn", "Zn", "S", "Zn", "Zn", "S", "S", "Zn", "Zn", "Zn", "S", "Zn", "S", "S", "Zn", "S", "S", "S", "S", "Zn", "S", "Zn", "Zn", "S", "Zn", "Zn", "Zn", "Zn", "Zn", "Zn", "Zn", "S", "S", "S", "S", "S", "S", "S", "S", "S", "S", "Zn", "Zn", "Zn", "Zn", "Zn", "S", "S", "S", "S", "S", "Zn", "Zn", "Zn", "Zn", "Zn", "S", "S", "S", "S", "S", "Zn", "Zn", "Zn", "Zn", "Zn", "S", "S", "S", "S", "S", "Zn", "Zn", "Zn", "Zn", "Zn", "S", "S", "S", "S", "S", "Zn", "Zn", "Zn", "Zn", "Zn", "S", "S", "S", "S", "S", "Zn", "Zn", "Zn", "Zn", "Zn", "S", "S", "S", "S", "S", "Zn", "Zn", "Zn", "Zn", "Zn", "S", "S", "S", "S", "S", "Zn", "Zn", "Zn", "Zn", "Zn", "Zn", "Zn", "S", "Zn", "S", "Zn", "Zn", "S", "S", "S", "Zn", "S", "Zn", "S", "S", "Zn", "S", "Zn", "S", "Zn", "S", "Zn", "Zn", "S", "S", "Zn", "Zn", "S", "S", "Ge", "Ge", "Ge", "Ge", "Ge", "Ge", "Ge", "Ge", "Ge", "Ge", "Ir", "Ir", "Ir", "Ir", "Ir", "Ir", "Ir", "Ir", "Ir", "Ir", "Ge", "Ge", "Ge", "Ge", "Ge", "Ge", "Ge", "Ge", "Ge", "Ge", "Ir", "Ir", "Ir", "Ir", "Ir", "Ir", "Ir", "Ir", "Ir", "Ir", "Ge", "Ge", "Ge", "Ge", "Ge", "Ge", "Ge", "Ge", "Ge", "Ge", "Ir", "Ir", "Ir", "Ir", "Ir", "Ir", "Ir", "Ir", "Ir", "Ir", "Ge", "Ge", "Ge", "Ge", "Ge", "Ge", "Ge", "Ge", "Ge", "Ge", "Ir", "Ir", "Ir", "Ir", "Ir", "Ir", "Ir", "Ir", "Ir", "Ir", "Ge", "Ge", "Ge", "Ge", "Ge"], "cartesian_positions_angstrom": [[1.551, 3.839, -18.069], [-6.786, 8.207, -18.105], [-1.556, 10.476, -17.896], [-8.392, 11.472, -17.766], [0.206, 6.904, -17.726], [2.615, 5.889, -17.129], [-7.509, 13.808, -17.104], [-2.85, 3.932, -16.957], [-5.832, 10.279, -16.978], [-4.319, 7.288, -16.929], [-3.413, 11.685, -16.697], [-1.696, 8.348, -16.682], [-8.531, 9.192, -16.637], [1.275, 2.038, -16.435], [-0.087, 4.766, -16.345], [-5.807, 12.48, -15.929], [-2.227, 6.1, -15.911], [-1.176, 2.539, -15.795], [-10.554, 10.42, -15.868], [-3.752, 9.405, -15.656], [2.174, 4.124, -15.239], [-5.868, 7.387, -15.062], [-6.905, 9.494, -15.001], [-0.336, 9.2, -14.94], [0.107, 5.416, -13.749], [1.942, 7.06, -13.535], [-5.663, 12.189, -13.45], [-9.55, 12.129, -13.442], [3.712, 5.4, -13.438], [-3.939, 10.539, -13.432], [-2.003, 6.552, -13.367], [-7.609, 10.95, -13.173], [-3.821, 5.228, -13.0], [-5.773, 6.539, -12.973], [0.078, 4.173, -11.628], [-9.539, 13.485, -11.548], [-5.737, 13.552, -11.502], [-1.795, 2.793, -11.488], [-7.646, 14.867, -11.501], [-1.978, 7.961, -11.45], [-7.625, 9.473, -11.392], [-3.837, 9.384, -11.4], [-5.756, 8.13, -11.238], [-3.856, 3.873, -11.201], [1.954, 6.775, -9.601], [-5.715, 12.162, -9.596], [-9.532, 12.176, -9.582], [0.048, 5.408, -9.63], [-1.932, 6.668, -9.521], [-7.599, 16.177, -9.56], [-3.842, 10.768, -9.505], [-5.737, 6.703, -9.431], [-7.64, 10.837, -9.49], [-3.836, 5.34, -9.402], [-1.874, 2.689, -7.649], [-1.918, 8.046, -7.62], [-5.716, 13.484, -7.647], [-9.526, 13.489, -7.648], [-5.734, 8.097, -7.562], [0.012, 4.075, -7.684], [-7.614, 14.834, -7.647], [-7.625, 9.457, -7.613], [-3.819, 9.418, -7.609], [-3.817, 3.987, -7.541], [-5.715, 12.135, -5.736], [-1.906, 6.719, -5.709], [-5.722, 6.725, -5.695], [-9.528, 12.141, -5.734], [1.915, 6.736, -5.732], [-7.627, 10.795, -5.697], [-3.81, 5.387, -5.686], [-3.82, 10.775, -5.704], [0.006, -0.001, -5.717], [0.011, 5.378, -5.731], [-7.62, 9.429, -3.81], [-3.81, 4.041, -3.81], [-3.81, 9.429, -3.81], [-7.62, 14.817, -3.81], [0.0, 4.041, -3.81], [-5.715, 13.47, -3.81], [-1.905, 8.082, -3.81], [-5.715, 8.082, -3.81], [1.905, 2.694, -3.81], [-1.905, 2.694, -3.81], [-5.715, 12.123, -1.905], [-1.905, 6.735, -1.905], [-5.715, 6.735, -1.905], [-9.525, 12.123, -1.905], [1.905, 6.735, -1.905], [-7.62, 10.776, -1.905], [-3.81, 5.388, -1.905], [-3.81, 10.776, -1.905], [0.0, 0.0, -1.905], [0.0, 5.388, -1.905], [-7.62, 9.429, 0.0], [-3.81, 4.041, 0.0], [-3.81, 9.429, 0.0], [-7.62, 14.817, 0.0], [0.0, 4.041, 0.0], [-5.715, 13.47, 0.0], [-1.905, 8.082, 0.0], [-5.715, 8.082, 0.0], [1.905, 2.694, 0.0], [-1.905, 2.694, 0.0], [-5.715, 12.123, 1.905], [-1.905, 6.735, 1.905], [-5.715, 6.735, 1.905], [-9.525, 12.123, 1.905], [1.905, 6.735, 1.905], [-7.62, 10.776, 1.905], [-3.81, 5.388, 1.905], [-3.81, 10.776, 1.905], [0.0, 0.0, 1.905], [0.0, 5.388, 1.905], [-7.62, 9.429, 3.81], [-3.81, 4.041, 3.81], [-3.81, 9.429, 3.81], [-7.62, 14.817, 3.81], [0.0, 4.041, 3.81], [-5.715, 13.47, 3.81], [-1.905, 8.082, 3.81], [-5.715, 8.082, 3.81], [1.905, 2.694, 3.81], [-1.905, 2.694, 3.81], [-5.719, 12.1, 5.69], [-1.906, 6.728, 5.72], [-5.732, 6.725, 5.72], [-9.514, 12.141, 5.739], [1.914, 6.754, 5.712], [-7.628, 10.762, 5.724], [-3.82, 5.385, 5.723], [-3.813, 10.753, 5.717], [0.008, 0.023, 5.692], [0.01, 5.401, 5.711], [-3.831, 9.358, 7.586], [-7.599, 14.839, 7.588], [-3.828, 4.054, 7.637], [-7.636, 9.407, 7.632], [0.032, 4.088, 7.644], [-1.897, 2.763, 7.586], [-5.723, 13.449, 7.576], [-9.508, 13.498, 7.652], [-1.895, 8.047, 7.653], [-5.744, 8.02, 7.666], [-7.598, 16.255, 9.429], [-3.835, 10.668, 9.494], [-5.733, 12.043, 9.437], [0.059, 5.484, 9.531], [1.958, 6.84, 9.498], [-7.654, 10.738, 9.553], [-3.832, 5.314, 9.634], [-5.77, 6.653, 9.571], [-1.914, 6.703, 9.571], [-9.496, 12.194, 9.615], [-5.786, 13.466, 11.244], [-7.589, 14.901, 11.314], [-1.873, 2.943, 11.307], [-3.872, 9.213, 11.334], [-7.68, 9.335, 11.441], [-1.812, 8.103, 11.437], [0.082, 4.255, 11.527], [-9.508, 13.601, 11.519], [-3.798, 4.096, 11.577], [-5.804, 7.918, 11.55], [-5.89, 11.894, 12.964], [-3.911, 10.652, 13.077], [-11.206, 10.898, 13.133], [2.216, 6.944, 13.176], [-5.769, 6.4, 13.352], [0.239, 5.641, 13.426], [-7.821, 10.486, 13.471], [-9.387, 12.279, 13.514], [-1.695, 7.026, 13.672], [-2.446, 5.283, 15.017], [-1.531, 2.954, 15.053], [-6.083, 12.789, 15.052], [-7.152, 14.984, 15.099], [-4.438, 9.985, 15.339], [-5.875, 6.371, 15.682], [-8.03, 9.313, 15.717], [0.525, 5.052, 15.804], [-9.541, 12.518, 16.047], [-1.293, 8.124, 16.202], [-4.31, 12.279, 16.663], [-4.144, 5.023, 16.725], [-5.842, 8.549, 16.756], [-7.184, 11.48, 16.84], [1.033, 7.317, 16.856], [2.61, 3.994, 16.834], [-0.031, 2.957, 17.062], [-9.848, 10.378, 17.195], [-1.396, 5.936, 17.233], [-3.03, 9.492, 17.234], [-3.909, 7.223, 17.946], [2.919, 6.113, 18.043], [-6.999, 13.57, 18.117], [-5.402, 10.493, 18.173], [-2.399, 3.897, 18.218], [0.046, 6.765, 19.171], [-1.368, 10.074, 19.096], [-6.865, 7.902, 18.948], [-8.315, 11.099, 19.135], [1.584, 3.553, 19.081], [-0.722, 4.458, 19.887], [-2.311, 7.788, 19.781], [-3.774, 11.039, 19.828], [-5.343, 14.211, 19.833], [0.734, 1.306, 19.799], [0.376, 8.847, 20.455], [-5.02, 6.819, 20.262], [-6.472, 9.897, 20.399], [-8.038, 13.198, 20.402], [1.893, 5.608, 20.375], [-2.487, 5.757, 21.162], [-4.004, 8.98, 21.179], [-5.539, 12.183, 21.204], [-7.095, 15.45, 21.206], [-0.942, 2.448, 21.258], [0.282, 4.922, 22.182], [-1.282, 8.212, 22.176], [-2.752, 11.479, 22.116], [-8.12, 9.26, 22.171], [-9.63, 12.528, 22.182], [1.251, 7.168, 22.972], [-4.135, 5.118, 22.921], [-5.649, 8.33, 22.92], [-7.173, 11.541, 22.938], [2.713, 4.046, 22.999], [-1.445, 6.148, 23.457], [-3.006, 9.458, 23.474], [-4.496, 12.603, 23.5], [-9.841, 10.472, 23.483], [0.092, 2.903, 23.583], [-2.411, 3.878, 24.227], [-3.957, 7.143, 24.261], [-5.442, 10.362, 24.288], [-7.031, 13.573, 24.292], [2.977, 6.04, 24.388], [0.2, 6.775, 25.223], [-1.353, 10.083, 25.233], [-6.654, 7.87, 25.217], [-8.199, 11.115, 25.248], [1.709, 3.572, 25.347], [-0.836, 4.612, 26.054], [-2.291, 7.774, 25.937], [-3.855, 11.057, 26.119], [-5.385, 14.238, 26.009], [0.774, 1.247, 26.199], [0.409, 8.829, 26.546], [-5.007, 6.691, 26.672], [-6.462, 9.891, 26.54], [-8.026, 13.103, 26.692], [1.881, 5.632, 26.718], [-2.682, 5.741, 27.294], [-4.051, 8.959, 27.329], [-5.58, 12.209, 27.413], [-7.134, 15.352, 27.457], [-1.037, 2.522, 27.311]]}, "structure_relaxed_in_r2scan": {"lattice_angstrom": [[3.81, 5.388, 0.0], [-11.43, 10.776, 0.0], [1.781, -5.436, 46.193]], "species": ["Ge", "Ge", "Ge", "Ge", "Ge", "Ir", "Ir", "Ir", "Ir", "Ir", "Ir", "Ir", "Ir", "Ir", "Ir", "Ge", "Ge", "Ge", "Ge", "Ge", "Ge", "Ge", "S", "Ge", "Zn", "S", "S", "S", "Zn", "Zn", "S", "Zn", "Zn", "S", "S", "Zn", "Zn", "Zn", "S", "Zn", "S", "S", "Zn", "S", "S", "S", "S", "Zn", "S", "Zn", "Zn", "S", "Zn", "Zn", "Zn", "Zn", "Zn", "Zn", "Zn", "S", "S", "S", "S", "S", "S", "S", "S", "S", "S", "Zn", "Zn", "Zn", "Zn", "Zn", "S", "S", "S", "S", "S", "Zn", "Zn", "Zn", "Zn", "Zn", "S", "S", "S", "S", "S", "Zn", "Zn", "Zn", "Zn", "Zn", "S", "S", "S", "S", "S", "Zn", "Zn", "Zn", "Zn", "Zn", "S", "S", "S", "S", "S", "Zn", "Zn", "Zn", "Zn", "Zn", "S", "S", "S", "S", "S", "Zn", "Zn", "Zn", "Zn", "Zn", "S", "S", "S", "S", "S", "Zn", "Zn", "Zn", "Zn", "Zn", "S", "S", "S", "S", "S", "Zn", "Zn", "Zn", "Zn", "Zn", "Zn", "Zn", "S", "Zn", "S", "Zn", "Zn", "S", "S", "S", "Zn", "S", "Zn", "S", "S", "Zn", "S", "Zn", "S", "Zn", "S", "Zn", "Zn", "S", "S", "Zn", "Zn", "S", "S", "Ge", "Ge", "Ge", "Ge", "Ge", "Ge", "Ge", "Ge", "Ge", "Ge", "Ir", "Ir", "Ir", "Ir", "Ir", "Ir", "Ir", "Ir", "Ir", "Ir", "Ge", "Ge", "Ge", "Ge", "Ge", "Ge", "Ge", "Ge", "Ge", "Ge", "Ir", "Ir", "Ir", "Ir", "Ir", "Ir", "Ir", "Ir", "Ir", "Ir", "Ge", "Ge", "Ge", "Ge", "Ge", "Ge", "Ge", "Ge", "Ge", "Ge", "Ir", "Ir", "Ir", "Ir", "Ir", "Ir", "Ir", "Ir", "Ir", "Ir", "Ge", "Ge", "Ge", "Ge", "Ge", "Ge", "Ge", "Ge", "Ge", "Ge", "Ir", "Ir", "Ir", "Ir", "Ir", "Ir", "Ir", "Ir", "Ir", "Ir", "Ge", "Ge", "Ge", "Ge", "Ge"], "cartesian_positions_angstrom": [[1.536, 3.846, -18.084], [-6.856, 8.234, -18.041], [-1.668, 10.489, -17.895], [-8.435, 11.472, -17.781], [0.348, 6.85, -17.696], [2.587, 5.892, -17.145], [-7.556, 13.83, -17.074], [-2.816, 3.948, -16.963], [-5.878, 10.39, -17.02], [-4.269, 7.18, -16.896], [-3.451, 11.738, -16.549], [-1.563, 8.221, -16.898], [-8.556, 9.205, -16.519], [1.247, 2.009, -16.515], [-0.02, 4.721, -16.255], [-5.886, 12.537, -15.868], [-2.21, 6.082, -15.891], [-1.176, 2.54, -15.796], [-10.58, 10.458, -15.766], [-3.684, 9.373, -15.812], [2.283, 4.039, -15.266], [-5.775, 7.522, -15.05], [-6.865, 9.574, -15.017], [-0.443, 9.266, -15.076], [0.15, 5.38, -13.713], [1.936, 7.033, -13.522], [-5.67, 12.186, -13.42], [-9.514, 12.162, -13.308], [3.766, 5.436, -13.375], [-3.906, 10.556, -13.558], [-2.017, 6.472, -13.401], [-7.616, 10.962, -13.12], [-3.913, 5.198, -13.043], [-5.808, 6.582, -12.989], [0.08, 4.159, -11.596], [-9.518, 13.489, -11.454], [-5.734, 13.555, -11.486], [-1.793, 2.782, -11.496], [-7.63, 14.871, -11.455], [-1.997, 7.946, -11.487], [-7.617, 9.46, -11.365], [-3.83, 9.393, -11.487], [-5.741, 8.139, -11.239], [-3.871, 3.861, -11.234], [1.948, 6.778, -9.59], [-5.709, 12.151, -9.587], [-9.525, 12.17, -9.51], [0.046, 5.412, -9.627], [-1.942, 6.666, -9.54], [-7.597, 16.186, -9.536], [-3.834, 10.761, -9.558], [-5.728, 6.7, -9.44], [-7.636, 10.834, -9.478], [-3.839, 5.33, -9.429], [-1.873, 2.69, -7.649], [-1.923, 8.044, -7.639], [-5.712, 13.476, -7.646], [-9.525, 13.502, -7.613], [-5.729, 8.089, -7.568], [0.008, 4.081, -7.676], [-7.608, 14.832, -7.63], [-7.62, 9.446, -7.608], [-3.818, 9.419, -7.641], [-3.819, 3.987, -7.558], [-5.712, 12.13, -5.733], [-1.911, 6.725, -5.716], [-5.72, 6.723, -5.696], [-9.525, 12.139, -5.716], [1.915, 6.739, -5.729], [-7.624, 10.791, -5.702], [-3.811, 5.382, -5.698], [-3.818, 10.766, -5.722], [0.008, 0.002, -5.715], [0.007, 5.385, -5.732], [-7.62, 9.429, -3.81], [-3.81, 4.041, -3.81], [-3.81, 9.429, -3.81], [-7.62, 14.817, -3.81], [0.0, 4.041, -3.81], [-5.715, 13.47, -3.81], [-1.905, 8.082, -3.81], [-5.715, 8.082, -3.81], [1.905, 2.694, -3.81], [-1.905, 2.694, -3.81], [-5.715, 12.123, -1.905], [-1.905, 6.735, -1.905], [-5.715, 6.735, -1.905], [-9.525, 12.123, -1.905], [1.905, 6.735, -1.905], [-7.62, 10.776, -1.905], [-3.81, 5.388, -1.905], [-3.81, 10.776, -1.905], [0.0, 0.0, -1.905], [0.0, 5.388, -1.905], [-7.62, 9.429, 0.0], [-3.81, 4.041, 0.0], [-3.81, 9.429, 0.0], [-7.62, 14.817, 0.0], [0.0, 4.041, 0.0], [-5.715, 13.47, 0.0], [-1.905, 8.082, 0.0], [-5.715, 8.082, 0.0], [1.905, 2.694, 0.0], [-1.905, 2.694, 0.0], [-5.715, 12.123, 1.905], [-1.905, 6.735, 1.905], [-5.715, 6.735, 1.905], [-9.525, 12.123, 1.905], [1.905, 6.735, 1.905], [-7.62, 10.776, 1.905], [-3.81, 5.388, 1.905], [-3.81, 10.776, 1.905], [0.0, 0.0, 1.905], [0.0, 5.388, 1.905], [-7.62, 9.429, 3.81], [-3.81, 4.041, 3.81], [-3.81, 9.429, 3.81], [-7.62, 14.817, 3.81], [0.0, 4.041, 3.81], [-5.715, 13.47, 3.81], [-1.905, 8.082, 3.81], [-5.715, 8.082, 3.81], [1.905, 2.694, 3.81], [-1.905, 2.694, 3.81], [-5.721, 12.105, 5.694], [-1.902, 6.734, 5.721], [-5.734, 6.733, 5.726], [-9.517, 12.145, 5.742], [1.916, 6.762, 5.719], [-7.63, 10.763, 5.732], [-3.82, 5.393, 5.725], [-3.813, 10.756, 5.723], [0.006, 0.025, 5.695], [0.013, 5.402, 5.721], [-3.831, 9.367, 7.593], [-7.601, 14.847, 7.597], [-3.823, 4.07, 7.639], [-7.642, 9.416, 7.645], [0.034, 4.103, 7.665], [-1.895, 2.776, 7.593], [-5.726, 13.454, 7.582], [-9.51, 13.506, 7.653], [-1.89, 8.062, 7.651], [-5.748, 8.03, 7.677], [-7.602, 16.27, 9.432], [-3.838, 10.68, 9.5], [-5.739, 12.053, 9.443], [0.064, 5.503, 9.561], [1.963, 6.86, 9.512], [-7.66, 10.744, 9.574], [-3.825, 5.344, 9.629], [-5.774, 6.666, 9.58], [-1.904, 6.731, 9.575], [-9.502, 12.204, 9.612], [-5.79, 13.47, 11.259], [-7.599, 14.902, 11.308], [-1.87, 2.971, 11.318], [-3.872, 9.218, 11.334], [-7.682, 9.335, 11.463], [-1.787, 8.155, 11.426], [0.079, 4.299, 11.579], [-9.535, 13.635, 11.496], [-3.785, 4.143, 11.568], [-5.808, 7.916, 11.582], [-5.894, 11.885, 12.964], [-3.897, 10.678, 13.057], [-11.265, 10.921, 13.113], [2.184, 6.99, 13.206], [-5.771, 6.412, 13.396], [0.251, 5.662, 13.547], [-7.835, 10.48, 13.5], [-9.417, 12.278, 13.468], [-1.67, 7.128, 13.717], [-2.4, 5.331, 15.057], [-1.392, 3.032, 15.066], [-5.997, 12.825, 15.037], [-7.123, 15.004, 15.093], [-4.434, 9.927, 15.317], [-5.894, 6.322, 15.762], [-8.11, 9.353, 15.77], [0.586, 5.024, 15.972], [-9.59, 12.461, 15.934], [-1.349, 8.092, 16.069], [-4.33, 12.268, 16.738], [-4.127, 4.95, 16.691], [-5.907, 8.57, 16.678], [-7.229, 11.575, 16.77], [1.006, 7.403, 16.755], [2.702, 3.804, 16.836], [0.027, 2.845, 17.092], [-9.877, 10.429, 17.217], [-1.375, 5.964, 17.282], [-3.068, 9.412, 17.198], [-3.928, 7.156, 17.938], [2.817, 6.027, 18.004], [-6.916, 13.565, 18.154], [-5.47, 10.472, 18.145], [-2.397, 3.888, 18.212], [0.097, 6.776, 19.191], [-1.396, 10.03, 19.045], [-6.848, 7.867, 18.978], [-8.29, 11.142, 19.125], [1.491, 3.485, 19.092], [-0.76, 4.497, 19.889], [-2.31, 7.76, 19.759], [-3.756, 10.989, 19.746], [-5.379, 14.3, 19.854], [0.749, 1.204, 19.746], [0.345, 8.894, 20.414], [-4.985, 6.77, 20.228], [-6.484, 9.902, 20.331], [-8.07, 13.262, 20.378], [1.919, 5.539, 20.335], [-2.492, 5.765, 21.178], [-4.004, 8.962, 21.141], [-5.475, 12.199, 21.15], [-7.104, 15.452, 21.252], [-0.904, 2.419, 21.204], [0.271, 4.897, 22.178], [-1.283, 8.195, 22.138], [-2.744, 11.441, 22.06], [-8.102, 9.244, 22.175], [-9.609, 12.515, 22.155], [1.285, 7.112, 22.938], [-4.132, 5.083, 22.887], [-5.667, 8.311, 22.854], [-7.132, 11.487, 22.86], [2.672, 4.059, 22.968], [-1.442, 6.15, 23.459], [-3.023, 9.418, 23.428], [-4.484, 12.557, 23.472], [-9.85, 10.485, 23.503], [0.101, 2.846, 23.567], [-2.369, 3.86, 24.154], [-3.95, 7.13, 24.215], [-5.416, 10.324, 24.249], [-7.008, 13.552, 24.2], [3.017, 6.03, 24.406], [0.209, 6.798, 25.2], [-1.383, 10.075, 25.141], [-6.626, 7.817, 25.168], [-8.142, 11.094, 25.179], [1.741, 3.559, 25.285], [-0.835, 4.614, 26.027], [-2.334, 7.816, 25.959], [-3.799, 10.987, 26.062], [-5.402, 14.263, 25.968], [0.705, 1.396, 26.375], [0.332, 8.88, 26.508], [-4.974, 6.622, 26.65], [-6.441, 9.852, 26.484], [-7.99, 13.08, 26.603], [1.89, 5.59, 26.693], [-2.653, 5.753, 27.237], [-4.1, 8.923, 27.324], [-5.568, 12.17, 27.29], [-7.143, 15.354, 27.344], [-1.259, 2.526, 27.219]]}}, {"contact_face": "(001)", "contact_strains_percent": [6.6, -3.2], "area_angstrom2": 61.6, "formula": "Ge25Ir24S39Zn38", "electron_barrier_eV": 1.73, "hole_barrier_eV": 1.63, "interface_energy_J_per_m2": 1.37, "rough_electron_barriers_at_the_semiconductors_upper_and_lower_faces_from_the_field_in_its_middle_eV": [1.9, 1.56], "k_mesh": [4, 4, 1], "largest_force_eV_per_angstrom": 0.096, "relaxation_settled": true, "thickest_mixed_layer_angstrom": 0.0, "contact_atoms": 49, "contact_atoms_over_3.6_angstrom_from_the_semiconductors": 29, "structure_from_the_learned_potential": {"lattice_angstrom": [[3.81, 5.388, 0.0], [-7.62, 5.388, 0.0], [1.245, 1.083, 37.328]], "species": ["Ge", "Ge", "Ge", "Ge", "Ge", "Ge", "Ir", "Ir", "Ir", "Ir", "Ir", "Ir", "Ge", "Ge", "Ge", "Ge", "Zn", "S", "Zn", "Zn", "S", "S", "S", "Zn", "S", "S", "Zn", "Zn", "Zn", "Zn", "Zn", "S", "S", "S", "S", "S", "S", "Zn", "Zn", "Zn", "S", "S", "S", "Zn", "Zn", "Zn", "S", "S", "S", "Zn", "Zn", "Zn", "S", "S", "S", "Zn", "Zn", "Zn", "S", "S", "S", "Zn", "Zn", "Zn", "S", "S", "S", "Zn", "Zn", "Zn", "S", "S", "S", "Zn", "Zn", "Zn", "S", "S", "S", "Zn", "Zn", "Zn", "Zn", "Zn", "S", "Zn", "S", "S", "S", "S", "Zn", "Zn", "S", "Ge", "Ge", "Ge", "Ir", "Ir", "Ir", "Ir", "Ir", "Ir", "Ge", "Ge", "Ge", "Ge", "Ge", "Ge", "Ir", "Ir", "Ir", "Ir", "Ir", "Ir", "Ge", "Ge", "Ge", "Ge", "Ge", "Ge", "Ir", "Ir", "Ir", "Ir", "Ir", "Ir"], "cartesian_positions_angstrom": [[-3.373, 3.01, -16.515], [1.577, 4.738, -16.477], [-4.598, 6.573, -16.338], [0.255, 2.36, -15.337], [-2.182, 9.505, -15.3], [-0.931, 5.84, -15.345], [3.274, 5.341, -14.792], [-1.86, 3.593, -14.655], [-3.018, 7.03, -14.35], [-0.563, 8.027, -14.207], [-5.693, 6.358, -13.994], [0.703, 4.475, -14.027], [-4.735, 8.603, -13.727], [1.582, 6.77, -13.583], [-3.644, 4.889, -13.417], [0.048, 0.591, -12.471], [-1.998, 7.859, -11.979], [0.033, 4.137, -11.615], [1.646, 2.478, -11.42], [-1.754, 2.685, -11.413], [-3.8, 3.961, -11.296], [-3.878, 9.34, -11.266], [-1.902, 6.751, -9.734], [0.012, 5.441, -9.642], [1.93, 6.756, -9.466], [-5.725, 6.688, -9.448], [-3.765, 5.416, -9.486], [-3.836, 10.757, -9.349], [-1.877, 8.028, -7.736], [-1.9, 2.713, -7.576], [-5.758, 8.093, -7.587], [-0.011, 4.091, -7.699], [-3.812, 4.05, -7.618], [-3.803, 9.366, -7.557], [-1.897, 6.74, -5.762], [-5.73, 6.722, -5.702], [-1.899, 1.33, -5.702], [-3.806, 5.393, -5.709], [-7.619, 5.38, -5.693], [-0.004, 5.379, -5.732], [-3.81, 4.041, -3.81], [-3.81, 9.429, -3.81], [0.0, 4.041, -3.81], [-1.905, 8.082, -3.81], [-5.715, 8.082, -3.81], [-1.905, 2.694, -3.81], [-1.905, 6.735, -1.905], [-5.715, 6.735, -1.905], [-1.905, 1.347, -1.905], [-3.81, 5.388, -1.905], [-3.81, 10.776, -1.905], [0.0, 5.388, -1.905], [-3.81, 4.041, 0.0], [-3.81, 9.429, 0.0], [0.0, 4.041, 0.0], [-1.905, 8.082, 0.0], [-5.715, 8.082, 0.0], [-1.905, 2.694, 0.0], [-1.905, 6.735, 1.905], [-5.715, 6.735, 1.905], [-1.905, 1.347, 1.905], [-3.81, 5.388, 1.905], [-7.62, 5.388, 1.905], [0.0, 5.388, 1.905], [-3.81, 4.041, 3.81], [-3.81, 9.429, 3.81], [0.0, 4.041, 3.81], [-1.905, 8.082, 3.81], [-5.715, 8.082, 3.81], [-1.905, 2.694, 3.81], [-1.926, 6.731, 5.713], [-5.715, 6.742, 5.766], [-1.88, 1.34, 5.713], [-3.824, 5.393, 5.702], [-7.61, 5.371, 5.751], [0.008, 5.42, 5.67], [0.035, 4.072, 7.528], [-3.794, 3.979, 7.554], [-3.85, 9.434, 7.702], [-1.953, 8.125, 7.597], [-1.823, 2.691, 7.629], [-5.742, 8.017, 7.777], [0.011, 5.59, 9.288], [-3.874, 5.407, 9.305], [-1.949, 6.752, 9.472], [-3.757, 10.744, 9.63], [1.995, 6.773, 9.568], [-5.697, 6.681, 9.71], [0.308, 4.066, 10.908], [-3.448, 4.156, 11.28], [-1.47, 2.723, 11.508], [-2.537, 7.068, 11.697], [-3.514, 9.322, 11.732], [-5.882, 6.785, 12.855], [0.423, 4.967, 12.928], [-0.631, 8.575, 13.077], [-3.798, 5.579, 13.375], [-5.07, 9.033, 13.481], [1.339, 7.177, 13.696], [-2.539, 9.949, 13.838], [-1.284, 6.407, 13.949], [0.013, 2.747, 13.998], [-2.085, 4.094, 14.666], [3.02, 5.765, 14.756], [-3.472, 7.592, 14.783], [-4.761, 5.181, 15.77], [1.556, 3.342, 15.854], [0.2, 6.937, 15.948], [-1.899, 8.266, 16.528], [-6.907, 6.318, 16.598], [-0.605, 4.613, 16.568], [-4.42, 7.31, 17.096], [1.938, 5.519, 17.044], [-3.147, 3.749, 17.003], [-3.516, 9.617, 17.868], [-0.934, 2.449, 17.786], [-2.218, 6.1, 17.81], [-0.893, 8.591, 18.884], [-5.998, 6.718, 18.932], [0.39, 4.946, 18.916], [-3.8, 5.544, 19.689], [-5.046, 9.021, 19.705], [-2.54, 1.932, 19.629], [-6.327, 4.588, 20.196], [0.007, 2.789, 20.133], [-1.26, 6.435, 20.126]]}, "structure_relaxed_in_r2scan": {"lattice_angstrom": [[3.81, 5.388, 0.0], [-7.62, 5.388, 0.0], [1.258, 1.088, 37.346]], "species": ["Ge", "Ge", "Ge", "Ge", "Ge", "Ge", "Ir", "Ir", "Ir", "Ir", "Ir", "Ir", "Ge", "Ge", "Ge", "Ge", "Zn", "S", "Zn", "Zn", "S", "S", "S", "Zn", "S", "S", "Zn", "Zn", "Zn", "Zn", "Zn", "S", "S", "S", "S", "S", "S", "Zn", "Zn", "Zn", "S", "S", "S", "Zn", "Zn", "Zn", "S", "S", "S", "Zn", "Zn", "Zn", "S", "S", "S", "Zn", "Zn", "Zn", "S", "S", "S", "Zn", "Zn", "Zn", "S", "S", "S", "Zn", "Zn", "Zn", "S", "S", "S", "Zn", "Zn", "Zn", "S", "S", "S", "Zn", "Zn", "Zn", "Zn", "Zn", "S", "Zn", "S", "S", "S", "S", "Zn", "Zn", "S", "Ge", "Ge", "Ge", "Ir", "Ir", "Ir", "Ir", "Ir", "Ir", "Ge", "Ge", "Ge", "Ge", "Ge", "Ge", "Ir", "Ir", "Ir", "Ir", "Ir", "Ir", "Ge", "Ge", "Ge", "Ge", "Ge", "Ge", "Ir", "Ir", "Ir", "Ir", "Ir", "Ir"], "cartesian_positions_angstrom": [[-3.337, 3.022, -16.525], [1.588, 4.745, -16.483], [-4.592, 6.587, -16.358], [0.278, 2.366, -15.357], [-2.176, 9.53, -15.326], [-0.957, 5.81, -15.335], [3.265, 5.353, -14.782], [-1.865, 3.54, -14.623], [-3.008, 7.048, -14.341], [-0.576, 8.016, -14.265], [-5.681, 6.351, -14.027], [0.679, 4.464, -14.044], [-4.733, 8.612, -13.701], [1.565, 6.742, -13.536], [-3.614, 4.891, -13.439], [0.076, 0.581, -12.476], [-2.001, 7.847, -12.007], [0.034, 4.135, -11.594], [1.638, 2.474, -11.421], [-1.769, 2.709, -11.401], [-3.812, 3.972, -11.308], [-3.862, 9.328, -11.231], [-1.902, 6.78, -9.733], [0.002, 5.436, -9.634], [1.92, 6.759, -9.47], [-5.727, 6.69, -9.442], [-3.765, 5.423, -9.492], [-3.845, 10.763, -9.33], [-1.879, 8.04, -7.736], [-1.9, 2.726, -7.585], [-5.752, 8.101, -7.588], [-0.007, 4.086, -7.683], [-3.812, 4.048, -7.614], [-3.804, 9.368, -7.531], [-1.9, 6.745, -5.76], [-5.723, 6.735, -5.704], [-1.902, 1.348, -5.709], [-3.807, 5.395, -5.709], [-7.618, 5.394, -5.683], [-0.005, 5.386, -5.729], [-3.81, 4.041, -3.81], [-3.81, 9.429, -3.81], [0.0, 4.041, -3.81], [-1.905, 8.082, -3.81], [-5.715, 8.082, -3.81], [-1.905, 2.694, -3.81], [-1.905, 6.735, -1.905], [-5.715, 6.735, -1.905], [-1.905, 1.347, -1.905], [-3.81, 5.388, -1.905], [-3.81, 10.776, -1.905], [0.0, 5.388, -1.905], [-3.81, 4.041, 0.0], [-3.81, 9.429, 0.0], [0.0, 4.041, 0.0], [-1.905, 8.082, 0.0], [-5.715, 8.082, 0.0], [-1.905, 2.694, 0.0], [-1.905, 6.735, 1.905], [-5.715, 6.735, 1.905], [-1.905, 1.347, 1.905], [-3.81, 5.388, 1.905], [-7.62, 5.388, 1.905], [0.0, 5.388, 1.905], [-3.81, 4.041, 3.81], [-3.81, 9.429, 3.81], [0.0, 4.041, 3.81], [-1.905, 8.082, 3.81], [-5.715, 8.082, 3.81], [-1.905, 2.694, 3.81], [-1.919, 6.742, 5.71], [-5.724, 6.742, 5.756], [-1.888, 1.354, 5.712], [-3.825, 5.402, 5.692], [-7.621, 5.371, 5.752], [0.009, 5.423, 5.665], [0.032, 4.071, 7.527], [-3.802, 3.97, 7.53], [-3.859, 9.429, 7.695], [-1.962, 8.131, 7.593], [-1.829, 2.7, 7.632], [-5.747, 8.023, 7.757], [0.001, 5.592, 9.292], [-3.911, 5.41, 9.287], [-1.969, 6.743, 9.459], [-3.753, 10.74, 9.64], [1.997, 6.775, 9.559], [-5.714, 6.713, 9.694], [0.287, 4.061, 10.912], [-3.451, 4.163, 11.254], [-1.495, 2.726, 11.503], [-2.526, 7.086, 11.688], [-3.542, 9.308, 11.728], [-5.89, 6.776, 12.873], [0.431, 4.961, 12.943], [-0.622, 8.564, 13.044], [-3.79, 5.57, 13.387], [-5.066, 9.018, 13.498], [1.373, 7.188, 13.715], [-2.53, 9.942, 13.841], [-1.259, 6.412, 13.916], [0.022, 2.741, 14.032], [-2.103, 4.107, 14.66], [3.017, 5.738, 14.761], [-3.456, 7.585, 14.793], [-4.794, 5.182, 15.772], [1.574, 3.34, 15.872], [0.196, 6.912, 15.93], [-1.886, 8.237, 16.551], [-6.949, 6.365, 16.614], [-0.619, 4.578, 16.565], [-4.428, 7.304, 17.104], [1.916, 5.504, 17.05], [-3.15, 3.75, 16.997], [-3.516, 9.621, 17.853], [-0.967, 2.447, 17.804], [-2.229, 6.079, 17.807], [-0.873, 8.605, 18.895], [-5.948, 6.745, 18.954], [0.4, 4.951, 18.94], [-3.766, 5.557, 19.7], [-5.028, 9.04, 19.7], [-2.53, 1.939, 19.661], [-6.305, 4.616, 20.191], [0.028, 2.786, 20.146], [-1.236, 6.452, 20.142]]}}], "notes_on_the_results": {"notes": ["the search could add or remove atoms at the chemical potentials given, as if from a reservoir, and the interface energy includes what that gained; had the two crystals been their only source, with pure elements left over, the same cells would give 1.37 J/m², or less if those elements reacted in turn", "the calculated gap is 0.2 to 0.4 eV narrower than the measured one"]}, "run_times": ["structure search with the learned potential PET-MAD, 4 runs (82 to 258 atoms): 415 to 761 s each on 16 vCPUs (AMD EPYC, Intel Xeon).", "r²SCAN relaxation in our DFT code, 3 runs (82 to 126 atoms): 97 to 111 s each on 16 vCPUs (AMD EPYC, Intel Xeon).", "r²SCAN single point in our DFT code (82 atoms): 405 s on 16 vCPUs (Intel Xeon).", "r²SCAN single point in our DFT code, 2 runs (87 to 126 atoms): 67 to 143 s each on 16 vCPUs (AMD EPYC).", "r²SCAN relaxation in our DFT code (258 atoms): 734 s on 60 vCPUs (Intel Xeon).", "r²SCAN single point in our DFT code (258 atoms): 264 s on 60 vCPUs (Intel Xeon)."]}